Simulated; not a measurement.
{"formula": "AgPS3", "space_group": "C2/m", "property": "band gap", "method": {"name": "HSE06, without phonons or spin–orbit coupling, but for the values that name the coupling", "program": "dft", "known_error": "In our tests on 80 compounds of Cu or Ag, HSE06 missed the measured gap by 0.35 eV on average, and was usually too narrow."}, "notes": ["HSE06's band edges were sought on its k-mesh, at points where the ground state's bands lie at or near their edges, and where its own levels pointed to a narrower gap. So a place that symmetry doesn't fix is usually taken from those bands, and is only rough.", "Coordinates of k are in the reciprocal axes of the conventional cell."], "structure": {"cell": {"a": 11.251, "b": 7.016, "c": 7.069, "beta": 127.06}, "sites": [["Ag", "4g", 0, 0.2297, 0], ["P", "4i", 0.1524, 0, 0.7161], ["S", "4h", 0, 0.2216, 0.5], ["S", "4i", 0.2, 0, 1.0396], ["S", "4i", 0.3228, 0, 0.6987]], "relaxed_in": "r²SCAN", "starting_structure": "a calculated one from the Alexandria database"}, "values": {"band_gap_eV": 2.34, "gap_type": "indirect", "valence_top_at": "near k = (0.03, 0.22, −0.24)", "conduction_bottom_at": "zone-boundary point k = (1, 0, −0.5)", "least_direct_gap_eV": 2.67, "least_direct_gap_at": "near k = (0.43, 0, −0.12)", "band_gap_with_spin_orbit_eV": 2.33}, "ground_state": {"method": "r²SCAN", "program": "dft", "energy_above_hull_meV_per_atom": 6, "band_gap_eV": 1.57, "magnetic_order": "none"}, "notes_on_the_results": {"notes": ["The gap with spin–orbit coupling is HSE06's, less the 0.01 eV that the coupling takes from the gap in r²SCAN on this structure."]}, "run_times": {"this_property": ["HSE06 single point with band energies (10 atoms, 48 k-points, bands at 6 k-points): 19 s on 16 vCPUs (AMD EPYC).", "r²SCAN+SOC single point with band energies (10 atoms, 48 k-points, with a search for the band edges over many further k-points): 8 s on 16 vCPUs (AMD EPYC).", "Together these used 7.2 vCPU-minutes.", "Of these, the runs added for a study of the band edges with spin–orbit coupling (methods run: r²SCAN+SOC) used 2.1 vCPU-minutes.", "A calculation may also rest on runs that weren't added for it."]}}